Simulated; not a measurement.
{"material": "amorphous SiO₂/largely crystalline HfO₂ with an oxide layer of 50% Eu and 50% Zr", "family": "dipole layers between amorphous silica and largely crystalline hafnia", "design": {"dopant": "Zr", "codopant": "Eu", "share": 50}, "added_cations_1e14_per_cm2": {"Eu": 3.63, "Zr": 3.63}, "method": "Learned potentials made this structure. NEP89 quenched the two films, and PET-MAD relaxed them, and then, with every mass set to 25 u, melted the middle of the stack at 5000 K, held it at 3200 K for 4.5 ps, cooled it to 1400 K in 9 ps and then to 100 K, and relaxed it. r²SCAN in VASP at 420 eV (PAW, Γ point, dipole correction) then relaxed it for up to 12 steps, towards 0.12 eV/Å. Atoms tagged 0 stayed where the potentials put them, and those tagged 2 moved as one body. A threshold shift is the vacuum step of a blank, which is the same stack with a layer of HfO₂, less this stack's. The learned potential is poor for open 4f shells, so it melted Y in place of Eu, and only the DFT relaxation tells the two apart. There Eu is trivalent, with its 4f electrons held in the core, so their levels are left out of the gap. Our DFT code has no PAW file of Eu, Gd or Yb with 4f in the core, so VASP calculated these cells. The undoped ones are our DFT code's.", "check_against_measurements": "This method missed its check: for six elements, differences between mean shifts were 0.32 V off, where 0.25 was allowed and predicting no change gives 0.44. That supports a large change's direction, and not its size. The other quantities are unchecked. No measured shift was compared for Eu. No measured shift was compared for Zr.", "limits": "There is no silicon channel, gate metal or fixed charge, and the layer was put at the interface by hand. The potentials have no explicit long-range electrostatics. PET-MAD's energies favour large dipoles more than r²SCAN's do, so it probably exaggerates differences between layers. The slab's free faces can set its gap. The melt's height is fixed by an assumed volume for each oxide, which the added thickness mostly repeats.", "note": "This is one small glass. Its step scatters from glass to glass by 0.6 to 1.2 V, depending on the layer, so only the mean of many is a prediction. A state's shares are of its weight inside VASP's PAW spheres, and another division would give other shares.", "zero_of_the_shifts": "The blank only adds HfO₂ to HfO₂, which should shift nothing, yet its vacuum step lies 0.26 ± 0.05 V from that of the stack with no layer, for an unknown cause. So the zero of these shifts is unsure by about that much, and those from the blank were mostly more negative than the measured ones.", "threshold_shift_of_all_cells_V": {"mean": -0.274, "standard_error": 0.07, "cells": 127, "mean_from_the_stack_with_no_layer": -0.013}, "r2SCAN": {"vacuum_step_hafnia_less_silica_eV": -1.269, "slab_gap_eV": 4.101, "highest_filled_state_shares": {"O": 0.9, "Si": 0.0, "Hf": 0.05, "Zr": 0.01, "Eu": 0.04}, "lowest_empty_state_shares": {"O": 0.16, "Si": 0.0, "Hf": 0.5, "Zr": 0.33, "Eu": 0.01}, "threshold_shift_V": -0.592, "largest_force_left_eV_per_angstrom": 0.106, "dopants": {"Eu": {"effective_coordination_number": 5.31, "oxygen_bond_angstrom": 2.306, "share_of_its_oxygens_on_Si": 0.23, "share_of_its_oxygens_on_Hf": 0.73}, "Zr": {"effective_coordination_number": 5.25, "oxygen_bond_angstrom": 2.088, "share_of_its_oxygens_on_Si": 0.21, "share_of_its_oxygens_on_Hf": 0.79}}, "Si_O_Si_bridges": 44, "oxygens_on_one_Si": 8, "O_O_bonds": 0}, "structure_from_the_learned_potentials": {"cell_angstrom": [10.5, 10.5, 29.0], "elements": "O O O O Si O Si O O O O O Si O O Si Si Si O Si Si O O O Si O Si O O Si O O O Si O O O O O Si Si O O Si O O O O O Si Si O O O O O O Si Si O Si O O O Si Si O O Si O O Si O Hf Hf O O O O O O O O O O O O Hf O O Hf Hf O O O Hf Hf O O Hf O Hf Hf O Hf Hf Hf Hf O O Hf O Hf O O O O O O O O O O Hf O O O O Hf Hf Hf Hf O O O O Hf O Hf O O Hf O O O O Zr O O O O Eu O Eu Eu Zr Zr Zr O O O O Eu O O O", "tags": "0100111100100001010001101111000100100000111011001000101111110001101011012121122222111221122212221112111211211122221211112111212221121222222121111111111111111111111111", "positions_angstrom": [[7.958, 3.794, 7.502], [6.285, 8.601, 9.856], [5.118, 6.359, 5.202], [9.864, 5.05, 5.951], [2.912, 9.646, 9.434], [0.776, 2.779, 9.61], [2.984, 4.411, 11.066], [6.11, 0.011, 11.7], [9.252, 0.925, 7.653], [0.346, 1.408, 5.52], [4.577, 4.613, 11.418], [6.62, 9.999, 7.516], [1.799, 3.466, 8.464], [5.679, 4.941, 7.29], [5.818, 0.955, 5.343], [0.623, 6.417, 11.353], [1.825, 1.175, 6.198], [6.422, 8.932, 11.44], [1.164, 7.209, 6.409], [4.845, 2.131, 5.893], [5.746, 4.946, 5.658], [6.208, 3.696, 9.517], [6.01, 2.378, 11.648], [1.703, 10.051, 6.203], [0.888, 1.29, 10.285], [5.211, 8.161, 12.216], [8.468, 5.701, 11.52], [7.323, 4.582, 11.584], [5.318, 7.782, 7.531], [0.31, 5.913, 6.983], [3.46, 8.271, 5.857], [2.419, 3.436, 12.239], [8.858, 8.914, 8.682], [5.643, 9.071, 8.465], [3.064, 8.73, 10.775], [2.117, 8.838, 8.282], [7.311, 4.863, 5.193], [4.976, 3.59, 5.141], [1.847, 2.175, 7.486], [2.095, 8.552, 6.683], [9.368, 7.469, 9.283], [1.268, 0.357, 16.23], [7.627, 0.778, 9.74], [9.296, 1.217, 6.024], [10.021, 5.203, 11.313], [3.004, 3.914, 9.489], [4.357, 10.012, 8.783], [9.771, 6.56, 8.008], [8.252, 6.679, 10.2], [6.4, 3.652, 7.974], [5.002, 7.804, 5.931], [8.697, 2.614, 5.448], [0.22, 7.518, 10.217], [8.28, 0.032, 5.474], [10.174, 0.288, 9.952], [0.223, 2.679, 13.929], [2.124, 5.799, 11.189], [8.912, 0.061, 8.98], [7.174, 1.165, 11.268], [0.42, 7.169, 12.79], [6.719, 10.214, 5.878], [3.318, 1.574, 5.62], [5.481, 2.404, 7.404], [1.011, 1.317, 11.892], [1.515, 2.321, 13.075], [8.514, 4.124, 6.005], [2.24, 0.562, 9.75], [6.064, 8.851, 5.254], [5.986, 3.906, 11.064], [8.336, 6.336, 12.986], [1.253, 4.799, 7.715], [3.704, 8.803, 12.274], [6.365, 2.444, 22.035], [9.855, 9.24, 19.519], [7.83, 2.442, 23.428], [2.487, 1.254, 19.38], [9.955, 2.561, 17.366], [1.112, 5.945, 22.038], [1.113, 9.449, 22.035], [1.115, 2.448, 22.044], [9.088, 9.458, 21.837], [3.876, 7.698, 23.794], [7.972, 10.132, 19.455], [9.363, 8.433, 17.785], [7.006, 6.117, 18.998], [6.682, 4.19, 23.857], [3.839, 9.459, 21.838], [10.314, 9.348, 16.161], [4.542, 10.291, 15.364], [3.875, 4.196, 23.804], [5.252, 7.693, 22.328], [7.835, 5.942, 23.426], [9.92, 7.462, 15.375], [1.438, 7.697, 23.847], [9.091, 2.446, 21.845], [5.246, 0.695, 22.327], [8.448, 4.794, 19.514], [1.761, 8.455, 15.802], [3.707, 10.336, 12.797], [10.496, 0.698, 22.33], [6.861, 1.069, 14.579], [6.563, 10.139, 15.946], [3.765, 4.13, 16.457], [6.688, 7.693, 23.853], [5.006, 6.002, 19.552], [0.28, 4.436, 16.873], [7.835, 9.446, 23.424], [4.019, 2.668, 19.642], [4.565, 2.94, 17.83], [10.143, 0.832, 19.285], [2.585, 5.945, 23.424], [6.362, 9.444, 22.038], [2.583, 2.446, 23.432], [9.122, 4.197, 23.801], [4.92, 0.598, 20.144], [1.431, 0.695, 23.856], [6.494, 0.697, 17.665], [1.955, 3.2, 17.035], [1.255, 5.952, 17.847], [10.404, 4.512, 20.116], [9.122, 0.694, 23.802], [8.802, 0.287, 16.42], [5.371, 4.161, 20.269], [1.516, 5.814, 19.827], [6.679, 0.695, 23.853], [2.898, 5.908, 15.595], [3.873, 0.698, 23.8], [1.434, 4.199, 23.859], [10.5, 7.698, 22.325], [8.363, 1.375, 18.27], [8.898, 8.11, 13.599], [10.499, 4.194, 22.333], [1.25, 9.509, 18.684], [9.089, 5.948, 21.841], [9.127, 7.699, 23.794], [3.842, 5.942, 21.841], [2.584, 9.449, 23.422], [3.84, 2.45, 21.846], [5.247, 4.191, 22.332], [2.945, 7.28, 19.572], [6.363, 5.941, 22.042], [1.123, 1.441, 17.878], [5.423, 7.906, 20.213], [7.91, 8.79, 12.005], [9.047, 5.228, 17.652], [7.79, 3.036, 19.135], [2.982, 9.706, 19.766], [4.522, 5.795, 17.648], [8.423, 1.459, 12.168], [2.823, 8.182, 13.504], [0.09, 7.539, 20.265], [3.011, 7.413, 17.346], [2.808, 4.326, 19.726], [9.097, 1.318, 14.149], [4.936, 1.661, 13.7], [1.341, 6.747, 14.613], [6.054, 9.609, 19.111], [2.725, 10.074, 14.669], [6.408, 8.558, 17.409], [2.573, 1.569, 14.083], [0.367, 5.072, 15.09], [4.622, 3.38, 14.933], [7.905, 7.064, 16.944], [7.543, 8.514, 15.052], [10.065, 9.804, 14.177], [4.019, 9.353, 18.219]]}, "structure_after_r2SCAN": {"cell_angstrom": [10.5, 10.5, 29.0], "elements": "O O O O Si O Si O O O O O Si O O Si Si Si O Si Si O O O Si O Si O O Si O O O Si O O O O O Si Si O O Si O O O O O Si Si O O O O O O Si Si O Si O O O Si Si O O Si O O Si O Hf Hf O O O O O O O O O O O O Hf O O Hf Hf O O O Hf Hf O O Hf O Hf Hf O Hf Hf Hf Hf O O Hf O Hf O O O O O O O O O O Hf O O O O Hf Hf Hf Hf O O O O Hf O Hf O O Hf O O O O Zr O O O O Eu O Eu Eu Zr Zr Zr O O O O Eu O O O", "tags": "0100111100100001010001101111000100100000111011001000101111110001101011012121122222111221122212221112111211211122221211112111212221121222222121111111111111111111111111", "positions_angstrom": [[7.958, 3.794, 7.502], [6.327, 8.666, 9.854], [5.118, 6.359, 5.202], [9.864, 5.05, 5.951], [2.917, 9.644, 9.435], [0.805, 2.791, 9.629], [3.068, 4.476, 10.972], [6.23, 0.094, 11.738], [9.252, 0.925, 7.653], [0.346, 1.408, 5.52], [4.65, 4.743, 11.308], [6.62, 9.999, 7.516], [1.799, 3.466, 8.464], [5.679, 4.941, 7.29], [5.818, 0.955, 5.343], [0.678, 6.468, 11.346], [1.825, 1.175, 6.198], [6.533, 9.017, 11.427], [1.164, 7.209, 6.409], [4.845, 2.131, 5.893], [5.746, 4.946, 5.658], [6.349, 3.749, 9.519], [6.054, 2.461, 11.588], [1.703, 10.051, 6.203], [0.902, 1.301, 10.313], [5.325, 8.241, 12.2], [8.509, 5.795, 11.576], [7.334, 4.702, 11.668], [5.318, 7.782, 7.531], [0.31, 5.913, 6.983], [3.46, 8.271, 5.857], [2.6, 3.448, 12.13], [8.858, 8.914, 8.682], [5.643, 9.071, 8.465], [3.12, 8.728, 10.768], [2.117, 8.838, 8.282], [7.311, 4.863, 5.193], [4.976, 3.59, 5.141], [1.847, 2.175, 7.486], [2.095, 8.552, 6.683], [9.382, 7.478, 9.28], [1.469, 0.538, 16.173], [7.642, 0.792, 9.707], [9.296, 1.217, 6.024], [10.055, 5.271, 11.362], [3.05, 3.933, 9.418], [4.357, 10.012, 8.783], [9.771, 6.56, 8.008], [8.274, 6.707, 10.216], [6.4, 3.652, 7.974], [5.002, 7.804, 5.931], [8.697, 2.614, 5.448], [0.245, 7.543, 10.196], [8.28, 0.032, 5.474], [10.186, 0.302, 9.965], [0.415, 2.948, 13.855], [2.157, 5.82, 11.12], [8.928, 0.06, 8.98], [7.234, 1.264, 11.219], [0.554, 7.271, 12.759], [6.719, 10.214, 5.878], [3.318, 1.574, 5.62], [5.481, 2.404, 7.404], [1.042, 1.381, 11.921], [1.657, 2.434, 13.022], [8.514, 4.124, 6.005], [2.242, 0.556, 9.773], [6.064, 8.851, 5.254], [6.057, 4.005, 11.043], [8.423, 6.491, 13.017], [1.253, 4.799, 7.715], [3.811, 8.865, 12.24], [6.785, 2.745, 21.945], [10.208, 9.512, 19.443], [8.249, 2.743, 23.337], [2.837, 1.591, 19.303], [10.273, 2.756, 17.276], [1.531, 6.245, 21.948], [1.532, 9.75, 21.944], [1.534, 2.748, 21.954], [9.507, 9.758, 21.747], [4.296, 7.999, 23.704], [8.323, 10.379, 19.37], [9.688, 8.682, 17.73], [7.331, 6.319, 18.953], [7.102, 4.491, 23.767], [4.259, 9.76, 21.748], [10.493, 9.563, 16.045], [4.717, 10.383, 15.333], [4.294, 4.497, 23.714], [5.672, 7.994, 22.238], [8.254, 6.242, 23.336], [10.083, 7.658, 15.304], [1.857, 7.998, 23.757], [9.51, 2.746, 21.755], [5.666, 0.996, 22.237], [8.768, 5.015, 19.496], [1.913, 8.641, 15.759], [3.792, 10.415, 12.721], [10.916, 0.998, 22.239], [7.012, 1.285, 14.564], [6.768, 10.346, 15.908], [4.045, 4.401, 16.421], [7.107, 7.993, 23.763], [5.282, 6.251, 19.492], [0.593, 4.634, 16.89], [8.254, 9.747, 23.334], [4.39, 2.973, 19.562], [4.93, 3.24, 17.758], [10.46, 1.092, 19.186], [3.004, 6.245, 23.334], [6.781, 9.745, 21.948], [3.002, 2.747, 23.342], [9.542, 4.497, 23.711], [5.294, 0.922, 20.09], [1.85, 0.995, 23.766], [6.79, 0.93, 17.609], [2.277, 3.42, 17.024], [1.594, 6.198, 17.774], [10.781, 4.792, 20.043], [9.541, 0.995, 23.712], [9.026, 0.504, 16.329], [5.768, 4.433, 20.195], [1.86, 6.122, 19.729], [7.099, 0.996, 23.763], [3.137, 6.114, 15.536], [4.292, 0.998, 23.71], [1.853, 4.499, 23.768], [10.919, 7.998, 22.235], [8.677, 1.605, 18.168], [9.077, 8.277, 13.534], [10.918, 4.495, 22.243], [1.611, 9.836, 18.679], [9.509, 6.248, 21.751], [9.546, 7.999, 23.704], [4.261, 6.243, 21.751], [3.003, 9.75, 23.332], [4.259, 2.75, 21.756], [5.666, 4.492, 22.242], [3.33, 7.529, 19.478], [6.783, 6.241, 21.952], [1.436, 1.65, 17.807], [5.8, 8.147, 20.142], [8.049, 8.883, 11.926], [9.399, 5.441, 17.673], [8.156, 3.261, 19.05], [3.328, 10.078, 19.744], [4.89, 6.06, 17.549], [8.502, 1.665, 12.049], [2.969, 8.254, 13.493], [0.499, 7.836, 20.188], [3.407, 7.748, 17.243], [3.261, 4.704, 19.636], [9.274, 1.537, 14.048], [5.061, 1.845, 13.666], [1.528, 6.911, 14.601], [6.392, 9.876, 19.079], [2.889, 10.204, 14.609], [6.672, 8.798, 17.376], [2.704, 1.683, 14.035], [0.567, 5.253, 15.111], [4.804, 3.638, 14.858], [8.16, 7.224, 16.906], [7.754, 8.778, 14.965], [10.246, 9.971, 14.063], [4.365, 9.701, 18.207]]}, "run_times": ["melt and quench of 2 cells with the learned potential PET-MAD, 64 runs (166 atoms): 3,130 to 5,239 s each on 4 vCPUs (AMD EPYC, Intel Xeon).", "r²SCAN relaxation in VASP, 128 runs (166 atoms): 823 to 12,157 s each on 16 vCPUs (AMD EPYC, Intel Xeon).", "HSE06 single point in VASP, 4 runs (166 atoms): 1,653 to 2,322 s each on 16 vCPUs (AMD EPYC, Intel Xeon)."]}